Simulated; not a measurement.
{"formula": "In2CrTeO8", "space_group": "Cmmm", "property": "dielectric response", "method": {"name": "r²SCAN finite displacements for the vibrations and the Born charges, by forces and Berry phases, and HSE06 perturbation theory for the electronic permittivity, at 0 K, in its magnetic order and averaged over that order's domains", "program": "dft", "known_error": "In our tests of this method on magnetic insulators in which HSE06 gave a value, most of them with a U, the electronic permittivity was typically 5% from the measured one (12 crystals, whose mean errors reached 10%), and the static one typically 7% (15, many measured at room temperature, whose mean errors reached 21%)."}, "notes": ["Perturbation theory here doesn't take r²SCAN with spin, so the electronic permittivity is HSE06's, on the same structure.", "The indices and the reflectance, at normal incidence, hold well below the gap and above the vibrations, and the polarisability is by Clausius and Mossotti's relation. A single permittivity is a mean over directions, and the single index and the reflectance follow from the mean electronic permittivity. The principal indices are listed lowest first, and the birefringence is their spread.", "Tensors have x along a and y in the plane of a and b, and a Born tensor is that of the atom at its site's listed position, with a row for each direction of the field. An element's sites are numbered in the structure's order.", "The listed frequencies are harmonic, at Γ and transverse, with each degenerate set given once. Stability away from Γ wasn't calculated.", "The values leave out spin–orbit coupling.", "The remaining notes are on the crystal's structure and ground state.", "r²SCAN can choose the wrong magnetic order, or give one to a crystal that really has none."], "caution": "Some of these results are doubtful; see the notes after them.", "structure": {"cell": {"a": 6.569, "b": 6.861, "c": 6.245}, "sites": [["In", "4k", 0, 0, 0.2448], ["Cr", "2b", 0.5, 0, 0], ["Te", "2c", 0.5, 0, 0.5], ["O", "4g", 0.2216, 0, 0], ["O", "4h", 0.2103, 0, 0.5], ["O", "8n", 0, 0.3207, 0.2566]], "relaxed_in": "r²SCAN", "starting_structure": "a calculated one from the Alexandria database"}, "values": {"static_permittivity": 15.9, "electronic_permittivity": 4.75, "ionic_permittivity": 11.1, "refractive_index": 2.18, "principal_refractive_indices": [1.943, 2.222, 2.353], "birefringence": 0.41, "reflectance_below_the_gap": 0.138, "electronic_polarisability_Å3_per_formula_unit": 18.7, "static_permittivity_tensor": [[17.1, 0, 0], [0, 12.6, 0], [0, 0, 17.9]], "electronic_permittivity_tensor": [[5.54, 0, 0], [0, 3.77, 0], [0, 0, 4.94]], "born_charges_e": [{"site": "In", "mean": 3.94, "tensor": [[4.61, 0, 0], [0, 3.92, 0], [0, 0, 3.3]]}, {"site": "Cr", "mean": 4.71, "tensor": [[6.14, 0, 0], [0, 2.59, 0], [0, 0, 5.41]]}, {"site": "Te", "mean": 5.29, "tensor": [[5.28, 0, 0], [0, 3.55, 0], [0, 0, 7.04]]}, {"site": "O1", "mean": -2.57, "tensor": [[-4.95, 0, 0], [0, -1.19, 0], [0, 0, -1.57]]}, {"site": "O2", "mean": -2.17, "tensor": [[-3.09, 0, 0], [0, -1.23, 0], [0, 0, -2.17]]}, {"site": "O3", "mean": -2.1, "tensor": [[-1.13, 0, 0], [0, -2.28, 0.03], [0, 0.38, -2.89]]}], "infrared_active_frequencies_cm-1": [157, 182, 191, 227, 233, 277, 292, 320, 392, 409, 451, 511, 526, 591, 591, 674, 687], "permittivity_that_each_adds": [0.53, 0.93, 1.28, 1.52, 0.1, 0.44, 0.16, 2.51, 1.17, 0.08, 0.09, 1.39, 0.08, 0.01, 0.39, 0.44, 0.02], "other_optical_frequencies_cm-1": [100, 104, 123, 262, 269, 303, 318, 388, 395, 458, 535, 553, 566, 647, 716, 777], "highest_polar_longitudinal_frequency_cm-1": 836}, "ground_state": {"method": "r²SCAN", "program": "dft", "energy_above_hull_meV_per_atom": 92, "magnetic_order": "antiferromagnetic"}, "notes_on_the_results": {"notes": ["Of the 11.1 that the ions add to the mean permittivity, 2.51 comes from the vibration at 320 cm⁻¹ (kinetic energy 49% Cr and 42% O), 1.52 from that at 227 cm⁻¹ (48% In, 35% O and 17% Te) and 1.39 from that at 511 cm⁻¹ (73% O and 27% Cr). The lowest vibration that adds 0.1 or more is at 157 cm⁻¹ (42% In, 33% Te and 20% Cr), and adds 0.53. The polar vibrations' mean frequency, weighted by what each adds and taken over inverse squares, is 261 cm⁻¹.", "The lowest optical vibration's kinetic energy is 100% O, and the highest one's 100% O.", "Where the gap without exact exchange is narrow or closed, as it is here, HSE06's electronic permittivity can be far off.", "The structure's symmetry forbids piezoelectricity.", "For comparison, the crystal was relaxed again and calculated wholly in PBEsol, with a U of 2.8 eV on Cr. Its volume there is 0.4% larger. Its gap on the k-mesh is then 0.72 eV. That gives a mean electronic permittivity of 5.89 and a static one of 17.2, with the lowest vibration at 88 cm⁻¹. That relaxation, and any run in PBEsol with phonons or Berry phases, count in this record's times, but not in its values.", "The remaining notes are on the crystal's structure and ground state.", "Without a U, the gap in r²SCAN of a compound with moments on an open d shell can be several times too narrow."]}, "run_times": {"this_property": ["r²SCAN finite-difference Γ-point phonons with their ground state (24 atoms, 128 k-points, spin-polarised): 9.6 min on 16 vCPUs (AMD EPYC).", "r²SCAN single point with Berry-phase polarisation, 22 runs (24 atoms, 200 k-points, spin-polarised): 17 to 94 s each on 16 vCPUs (AMD EPYC), summing to 25 min.", "HSE06 single point (24 atoms, 36 k-points, spin-polarised): 75 s on 16 vCPUs (Intel Xeon).", "HSE06 DFPT permittivity and Born charges with their ground state (24 atoms, 36 k-points, further k-points of its own for the field's response, spin-polarised): 7.2 min on 32 vCPUs (AMD EPYC).", "PBEsol+U single point, 4 runs (24 atoms, spin-polarised): from 13 s (16 k-points, light settings) to 26 s (32 k-points) on 4 vCPUs, summing to 74 s.", "PBEsol+U single point (24 atoms, 128 k-points, spin-polarised): 16 s on 16 vCPUs (AMD EPYC).", "PBEsol+U search for the lowest filling of the orbitals, 2 runs (24 atoms, 12 k-points, spin-polarised, light settings): 13 to 80 s each on 4 vCPUs (Intel Xeon).", "PBEsol+U relaxation (24 atoms, 72 k-points, spin-polarised, 6 steps): 22 s on 16 vCPUs (AMD EPYC).", "PBEsol+U single point with band energies, 2 runs (24 atoms, 128 k-points, spin-polarised): 14 s (bands at 10 k-points) and 36 s (bands at 132 k-points) on 16 vCPUs (AMD EPYC).", "PBEsol+U DFPT Γ-point phonons, permittivity and Born charges with their ground state (24 atoms, 128 k-points, further k-points of its own for the field's response, spin-polarised): 3.4 min on 16 vCPUs (AMD EPYC).", "Together these used 15 vCPU-hours."]}}